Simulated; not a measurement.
{"formula": "TlIn5Cl6", "space_group": "C2/m", "property": "Bader charges", "method": {"name": "r²SCAN+rVV10, with Bader's analysis of the density", "program": "our DFT code", "known_error": "In our tests on over 100 crystals, our DFT code's and VASP's mean charges of an element differed by 0.01 e in the median, and by about 0.3 e at most, in perchlorates, where our DFT code's match a calculation with all the electrons."}, "notes": ["A Bader charge is not an oxidation state: in a salt it's usually smaller, and in an alloy it also counts how the atoms share the space.", "Our own script averages the atoms' charges, and gives any maximum of the density on a bond between two like atoms of a non-metal or metalloid to those atoms.", "The values leave out spin–orbit coupling.", "The remaining notes are on the crystal's structure and ground state.", "Without spin–orbit coupling, the gap in r²SCAN+rVV10 of a halide of Tl or Pb is typically about 10% too narrow."], "caution": "The crystal's structure or ground state is in some doubt; see the notes after the results.", "structure": {"cell": {"a": 7.738, "b": 11.651, "c": 8.161, "beta": 101.4}, "sites": [["Tl", "2a", 0, 0, 0], ["In", "2d", 0, 0.5, 0.5], ["In", "4g", 0, 0.3078, 0], ["In", "4h", 0, 0.1474, 0.5], ["Cl", "4i", 0.3142, 0, 0.8229], ["Cl", "8j", 0.2183, 0.318, 0.713]], "relaxed_in": "r²SCAN+rVV10", "starting_structure": "a calculated one from the Alexandria database"}, "values": {"mean_charges_e": {"Tl": 0.68, "In": 0.77, "Cl": -0.75}, "mean_basin_volumes_Å3": {"Tl": 33.1, "In": 28.5, "Cl": 30.8}}, "ground_state": {"method": "r²SCAN+rVV10", "program": "our DFT code", "energy_above_hull_meV_per_atom": 81, "magnetic_order": "none"}, "notes_on_the_results": {"notes": ["The remaining notes are on the crystal's structure and ground state.", "The crystal's relaxation moved far from the starting structure."]}, "run_times": {"this_property": ["Our DFT code, r²SCAN+rVV10 single point with Bader charges (12 atoms, 135 k-points): 10 s on 16 vCPUs (Intel Xeon)."]}}